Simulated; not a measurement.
{"formula": "Y2WO6", "space_group": "P2/c", "property": "vacancy", "of": {"defect": "W vacancy", "charge": 0}, "method": {"name": "r²SCAN supercell, relaxed in a fixed cell", "program": "dft", "known_error": "In 25 pure metals the vacancy's energy was 0.3 eV from the measured one on average and up to 1.1 eV off, and five vacancies other than O's in compounds with a gap were 0.2 to 1.1 eV too low; no alloy or metallic compound was checked, and of magnetic compounds only two oxides, whose O vacancies were 0.3 and 0.9 eV too high."}, "notes": ["It is in a supercell of 72 atoms that repeats every 9.3 Å.", "In the compound the chemical potential of W is at most its element's, and wherever it is lower, the vacancy costs less by as much.", "Only the neutral defect was calculated, though in a crystal with a gap a charged one may cost less.", "The values leave out spin–orbit coupling.", "The remaining notes are on the crystal's structure and ground state.", "In a wide-gap oxide of Ti, V, Nb, Ta, Mo or W, the gap in r²SCAN is typically 0 to 15% below the measured edge of absorption, by our tests."], "caution": "Some of these results are doubtful; see the notes after them.", "structure": {"cell": {"a": 7.621, "b": 5.339, "c": 11.363, "beta": 104.45}, "sites": [["Y", "2e", 0, 0.182, 0.25], ["Y", "2f", 0.5, 0.2374, 0.25], ["Y", "4g", 0.2985, 0.3113, 0.9222], ["W", "4g", 0.221, 0.2469, 0.613], ["O", "4g", 0.0094, 0.1418, 0.8883], ["O", "4g", 0.1346, 0.3482, 0.4525], ["O", "4g", 0.2103, 0.4872, 0.2281], ["O", "4g", 0.2849, 0.037, 0.7712], ["O", "4g", 0.3516, 0.0208, 0.0702], ["O", "4g", 0.437, 0.4627, 0.6036]], "relaxed_in": "r²SCAN", "starting_structure": "a calculated one from the Materials Project"}, "values": {"formation_energy_with_its_atom_put_in_its_element_eV": 14.23, "the_same_with_no_atom_moved_eV": 19.39, "element_as": "bcc W (space group Im-3m)", "change_of_net_moment_muB": 0.0}, "ground_state": {"method": "r²SCAN", "program": "dft", "energy_above_hull_meV_per_atom": 0, "magnetic_order": "none"}, "notes_on_the_results": {"notes": ["Relaxing moves the nearest atoms: 6 O by between 1.08 Å inwards and 0.40 Å outwards. That counts only the distance from the site, and the whole move is up to 1.90 Å. The distances that shorten by 0.4 Å or more, to under 3.6 Å, are 1 O–O from 3.03 to 1.34 Å, 1 O–O from 2.59 to 1.34 Å, 1 O–Y from 3.19 to 2.65 Å, 1 O–Y from 4.30 to 3.25 Å, 1 O–Y from 4.60 to 3.28 Å, 1 O–Y from 4.13 to 3.47 Å and 3 more, which may include new bonds.", "Some of its spins oppose each other, with up to 0.8 μB on one atom. The crystal's gap in r²SCAN is 3.76 eV, and the vacancy leaves 2.0 empty states in it, about 1.5 eV above the valence band. Its filled levels lie up to about 0.2 eV above the valence band.", "Many real oxides, nitrides and halides trap a hole on one or two anions beside a cation's vacancy, and a functional without exact exchange tends to spread it. So such a vacancy's empty levels may lie much deeper in the gap, and nothing here shows that it is a shallow acceptor.", "A learned potential (PET-OMat) gave DFT its first guess. It also pushed the atoms around this vacancy to look for other minima, and found three low ones. One of those led DFT to the form that counts. Such a search can miss a still lower one. Six further starting structures for DFT had a new bond or two between the vacancy's anions. Those gave no clearly lower form. Also relaxed: the same site from its first guess, 0.38 eV higher (its largest move is O's 1.51 Å, its shortest new contact is O–O at 1.32 Å and its highest filled level lies about 0.5 eV above the valence band); the same site from the undistorted crystal, 0.51 eV higher (its largest move is O's 1.24 Å, its shortest new contact is O–O at 1.42 Å and its highest filled level lies about 0.7 eV above the valence band); the same site from another pushed guess, 0.62 eV higher (its largest move is O's 1.73 Å, its shortest new contact is O–O at 1.36 Å and its highest filled level lies about 0.6 eV above the valence band); the same site from a starting structure with bonded anions, 0.84 eV higher; the same site from a starting structure with bonded anions, 0.93 eV higher; the same site from a starting structure with bonded anions, 1.14 eV higher; the same site from a starting structure with bonded anions, 2.27 eV higher; the same site from a starting structure with bonded anions, 2.39 eV higher."]}, "run_times": {"this_property": ["The learned potential PET-OMat, relaxations of a supercell with a vacancy (71 atoms, 1 defect position): 86 s on 16 vCPUs (Intel Xeon).", "r²SCAN relaxation in a fixed cell, 15 runs (9 k-points): from 39 s (72 atoms, 6 steps) to 2.6 min (71 atoms, 23 steps) on 16 vCPUs (AMD EPYC), summing to 26 min.", "r²SCAN single point, 24 runs: from 12 s (36 atoms, 36 k-points) to 1.7 min (71 atoms, 9 k-points, spin-polarised) on 16 vCPUs, summing to 20 min.", "r²SCAN single point (36 atoms, 18 k-points): 20 s on 4 vCPUs (AMD EPYC).", "Together these used 13 vCPU-hours.", "Its runs, timed or not, include those on the perfect crystal, but not any shared ones behind its element's energy."]}}